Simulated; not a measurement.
{"formula": "Ba2Zn5Al3", "space_group": "P-4m2", "property": "electric field gradients and quadrupole couplings", "method": {"name": "r²SCAN", "program": "dft", "known_error": "In our tests on 74 crystals, 83 quadrupole couplings of various elements lay typically 10% from the measured ones, and within 25% four times in five, though small ones can be far off."}, "notes": ["The gradients are for atoms at rest. Vzz is the tensor's principal value of largest size. A coupling is the size of eQVzz/h, for the isotope's tabulated quadrupole moment Q (Stone, IAEA, INDC(NDS)-0833, 2021). A site's number counts its element's sites in the structure's order.", "At Ba, Zn1, Zn2, Zn3 and Zn4, a coarser mesh of k-points may change the gradient by up to a quarter, or by 0.04 × 10²¹ V/m² where it is small."], "values": {"sites": {"Ba": {"Vzz_1e21_V_per_m2": 2.16, "asymmetry": 0.34, "isotope": "137Ba", "quadrupole_coupling_size_MHz": 12.3, "highest_NQR_line_MHz": 6.27}, "Zn1": {"Vzz_1e21_V_per_m2": 1.27, "asymmetry": 0.0, "isotope": "67Zn", "quadrupole_coupling_size_MHz": 3.73, "highest_NQR_line_MHz": 1.12}, "Zn2": {"Vzz_1e21_V_per_m2": 2.0, "asymmetry": 0.0, "isotope": "67Zn", "quadrupole_coupling_size_MHz": 5.9, "highest_NQR_line_MHz": 1.77}, "Zn3": {"Vzz_1e21_V_per_m2": -2.94, "asymmetry": 0.0, "isotope": "67Zn", "quadrupole_coupling_size_MHz": 8.67, "highest_NQR_line_MHz": 2.6}, "Zn4": {"Vzz_1e21_V_per_m2": -1.02, "asymmetry": 0.15, "isotope": "67Zn", "quadrupole_coupling_size_MHz": 3.01, "highest_NQR_line_MHz": 0.898}, "Al1": {"Vzz_1e21_V_per_m2": -1.84, "asymmetry": 0.0, "Vzz_axis": "along c", "isotope": "27Al", "quadrupole_coupling_size_MHz": 6.53, "highest_NQR_line_MHz": 1.96}, "Al2": {"Vzz_1e21_V_per_m2": -0.65, "asymmetry": 0.49, "Vzz_axis": "at right angles to c", "isotope": "27Al", "quadrupole_coupling_size_MHz": 2.3, "highest_NQR_line_MHz": 0.661}}}, "structure": {"cell": {"a": 4.546, "c": 10.869}, "sites": [["Ba", "2g", 0, 0.5, 0.2427], ["Zn", "1a", 0, 0, 0], ["Zn", "1b", 0.5, 0.5, 0], ["Zn", "1c", 0.5, 0.5, 0.5], ["Zn", "2g", 0, 0.5, 0.8827], ["Al", "1d", 0, 0, 0.5], ["Al", "2g", 0, 0.5, 0.6342]], "relaxed_in": "r²SCAN", "starting_structure": "a calculated one from the Alexandria database"}, "ground_state": {"method": "r²SCAN", "program": "dft", "energy_above_hull_meV_per_atom": 59, "magnetic_order": "none"}, "notes_on_the_results": {"notes": ["By Löwdin's projections, Al1's p orbital along the axis of Vzz holds 0.80 electrons, and the two across it 0.75 each on average; Al2's p orbital along the axis of Vzz holds 0.76 electrons, and the two across it 0.90 each on average. These counts move charge from anions to cations, so they compare only between sites with like neighbours, and to about 0.03 electron. In our tests an imbalance of under 0.2 electron followed the gradient poorly."]}, "run_times": {"this_property": ["r²SCAN single point with electric field gradients (10 atoms, 1,690 k-points): 18 s on 16 vCPUs (AMD EPYC).", "r²SCAN single point with electric field gradients (10 atoms, 784 k-points): 40 s on 4 vCPUs (AMD EPYC).", "r²SCAN single point (10 atoms, 384 k-points): 31 s on 4 vCPUs (AMD EPYC).", "Together these used 9.5 vCPU-minutes."]}}